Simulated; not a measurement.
{"material": "amorphous SiO₂/largely crystalline HfO₂ with an oxide layer of 75% Zr and 25% Sr", "family": "dipole layers between amorphous silica and largely crystalline hafnia", "design": {"dopant": "Sr", "codopant": "Zr", "share": 75}, "added_cations_1e14_per_cm2": {"Sr": 1.81, "Zr": 5.44}, "method": "Learned potentials made this structure. NEP89 quenched the two films, and PET-MAD relaxed them, and then, with every mass set to 25 u, melted the middle of the stack at 5000 K, held it at 3200 K for 4.5 ps, cooled it to 1400 K in 9 ps and then to 100 K, and relaxed it. r²SCAN at 500 eV (PAW, Γ point, dipole correction) then relaxed it for up to 12 steps, towards 0.12 eV/Å. Atoms tagged 0 stayed where the potentials put them, and those tagged 2 moved as one body. The undoped stacks' and crystalline oxides' values were calculated beforehand in the DFT code, with the same PAW files. A threshold shift is the vacuum step of a blank, which is the same stack with a layer of HfO₂, less this stack's.", "check_against_measurements": "This method missed its check: for six elements, differences between mean shifts were 0.32 V off, where 0.25 was allowed and predicting no change gives 0.44. That supports a large change's direction, and not its size. The other quantities are unchecked. Measured with Sr alone, in other stacks: the most negative of five caps of unknown dose (Kirsch et al., Applied Physics Letters, 2008), whose shifts were 0.25 to 0.6 V in size (Sivasubramani et al., VLSI Symposium 2007). No measured shift was compared for Zr.", "limits": "There is no silicon channel, gate metal or fixed charge, and the layer was put at the interface by hand. The potentials have no explicit long-range electrostatics. PET-MAD's energies favour large dipoles more than r²SCAN's do, so it probably exaggerates differences between layers. The slab's free faces can set its gap. The melt's height is fixed by an assumed volume for each oxide, which the added thickness mostly repeats.", "note": "This is one small glass. Its step scatters from glass to glass by 0.6 to 1.2 V, depending on the layer, so only the mean of many is a prediction. A state's shares are as the DFT code divides it among the atoms, and another division would give other shares.", "zero_of_the_shifts": "The blank only adds HfO₂ to HfO₂, which should shift nothing, yet its vacuum step lies 0.26 ± 0.05 V from that of the stack with no layer, for an unknown cause. So the zero of these shifts is unsure by about that much, and those from the blank were mostly more negative than the measured ones.", "threshold_shift_of_all_cells_V": {"mean": -0.429, "standard_error": 0.064, "cells": 127, "mean_from_the_stack_with_no_layer": -0.161}, "r2SCAN": {"vacuum_step_hafnia_less_silica_eV": -1.773, "slab_gap_eV": 3.805, "highest_filled_state_shares": {"O": 0.95, "Si": 0.0, "Hf": 0.05, "Sr": 0.0, "Zr": 0.0}, "lowest_empty_state_shares": {"O": 0.37, "Si": 0.0, "Hf": 0.31, "Sr": 0.0, "Zr": 0.31}, "threshold_shift_V": -0.003, "largest_force_left_eV_per_angstrom": 0.052, "dopants": {"Sr": {"effective_coordination_number": 5.08, "oxygen_bond_angstrom": 2.563, "share_of_its_oxygens_on_Si": 0.62, "share_of_its_oxygens_on_Hf": 0.62}, "Zr": {"effective_coordination_number": 5.48, "oxygen_bond_angstrom": 2.092, "share_of_its_oxygens_on_Si": 0.26, "share_of_its_oxygens_on_Hf": 0.74}}, "Si_O_Si_bridges": 40, "oxygens_on_one_Si": 16, "O_O_bonds": 0}, "structure_from_the_learned_potentials": {"cell_angstrom": [10.5, 10.5, 30.0], "elements": "O O Si O Si Si Si O O O O Si O O O O O O O Si O Si O Si O Si Si O O Si O Si O O O O O Si O O Si O Si Si O O Si O O O O Si Si O O O Si O Si O O O O O O O O Si O Si Si O O O O O Hf O O Hf Hf Hf O O Hf O O O O O Hf O O Hf Hf Hf Hf O O O O O Hf O Hf O O O Hf O O O O O O O Hf Hf Hf Hf Hf O Hf Hf O O O O O O Hf O O Hf O O O Hf O O Hf O O O Sr Sr O O O O O O Zr O O Zr Zr O Zr O Zr O O O O Zr", "tags": "1010111001001001011010101001001001000011101110100000010011100111011000101121211111112112222112121211112112212112222211111121211111112111122111111111111111111111111111", "positions_angstrom": [[1.645, 2.364, 11.181], [4.858, 1.587, 7.936], [4.978, 6.86, 9.823], [4.294, 5.002, 7.015], [0.224, 2.786, 11.757], [3.025, 1.74, 11.76], [0.382, 7.253, 11.809], [9.667, 4.363, 6.419], [8.791, 8.791, 8.562], [0.445, 3.807, 12.959], [9.619, 6.216, 8.082], [8.195, 3.984, 7.04], [4.217, 5.906, 10.908], [8.882, 0.385, 5.468], [7.023, 5.058, 6.684], [9.999, 3.502, 10.511], [2.601, 3.229, 6.203], [4.063, 2.621, 12.551], [7.933, 4.99, 11.064], [2.325, 1.642, 6.304], [9.897, 6.196, 12.544], [7.65, 1.052, 6.313], [2.395, 0.665, 12.902], [9.894, 7.629, 8.819], [3.654, 1.232, 10.303], [5.708, 5.776, 7.271], [1.197, 8.036, 6.543], [8.109, 4.601, 13.67], [0.794, 8.129, 8.14], [0.125, 5.529, 6.988], [5.72, 8.073, 10.602], [8.999, 10.402, 8.568], [2.305, 1.253, 7.907], [0.513, 8.595, 12.707], [0.942, 1.291, 5.561], [7.701, 0.554, 7.865], [5.988, 5.991, 8.859], [3.509, 1.893, 8.814], [7.681, 2.342, 10.915], [5.92, 0.832, 15.411], [3.36, 6.314, 12.234], [0.524, 9.231, 5.69], [8.329, 5.708, 12.503], [1.923, 0.805, 14.435], [0.821, 10.173, 14.822], [8.339, 3.732, 8.636], [0.178, 8.752, 14.284], [3.242, 3.494, 8.823], [4.696, 9.592, 7.38], [5.389, 7.23, 6.61], [7.774, 2.646, 6.261], [4.857, 0.524, 6.678], [4.173, 8.086, 7.287], [7.414, 7.022, 12.683], [3.883, 7.493, 8.781], [3.593, 0.827, 5.695], [8.425, 3.685, 10.243], [1.35, 2.216, 15.002], [7.114, 1.222, 16.419], [1.544, 5.079, 7.648], [6.196, 0.616, 5.78], [9.75, 1.552, 12.283], [2.987, 5.303, 13.483], [10.161, 7.52, 10.394], [0.556, 6.672, 5.922], [9.266, 0.378, 10.057], [1.917, 6.767, 11.636], [10.387, 0.167, 6.048], [2.803, 8.039, 6.427], [2.924, 4.26, 7.418], [8.538, 0.964, 11.354], [10.269, 0.291, 7.658], [4.95, 2.807, 21.073], [8.344, 1.098, 21.821], [6.03, 4.569, 22.709], [4.616, 9.798, 17.292], [1.755, 6.315, 23.686], [4.932, 6.306, 21.298], [2.904, 4.804, 15.887], [1.24, 6.307, 19.981], [6.304, 6.28, 18.405], [4.743, 9.636, 15.084], [7.426, 9.734, 20.095], [8.402, 4.59, 21.715], [9.44, 1.067, 23.463], [9.869, 6.144, 18.809], [4.474, 1.006, 19.314], [6.028, 1.068, 22.716], [8.226, 2.816, 23.81], [3.085, 8.067, 23.647], [6.918, 6.321, 22.09], [7.211, 8.208, 18.022], [2.643, 4.567, 19.724], [1.755, 9.812, 23.689], [3.992, 8.025, 21.788], [6.918, 2.818, 22.091], [3.359, 1.081, 17.526], [8.224, 6.311, 23.806], [7.393, 6.28, 20.065], [9.97, 2.87, 19.009], [9.094, 8.872, 14.433], [0.221, 7.968, 20.44], [9.442, 4.567, 23.45], [6.644, 1.178, 17.997], [7.852, 4.655, 15.665], [3.081, 1.065, 23.636], [0.004, 2.809, 22.747], [2.682, 8.023, 19.889], [6.918, 9.819, 22.094], [6.266, 8.348, 15.115], [2.487, 6.278, 21.792], [8.224, 9.813, 23.816], [0.003, 6.314, 22.75], [0.002, 9.813, 22.759], [6.028, 8.069, 22.717], [0.715, 4.562, 24.523], [4.0, 4.59, 21.832], [3.827, 1.067, 21.705], [5.714, 2.708, 19.064], [10.466, 6.599, 16.811], [3.423, 4.502, 17.817], [5.129, 4.652, 19.035], [9.44, 8.067, 23.459], [8.95, 8.441, 19.479], [3.083, 4.569, 23.635], [4.462, 6.285, 17.269], [7.36, 3.044, 20.076], [2.596, 9.731, 21.85], [8.238, 0.066, 16.417], [3.517, 8.044, 15.687], [8.041, 8.539, 16.061], [4.978, 9.792, 21.063], [0.715, 1.067, 24.532], [8.874, 4.474, 19.661], [0.273, 4.649, 20.64], [7.588, 4.773, 17.856], [4.501, 2.822, 17.346], [1.754, 2.814, 23.683], [0.714, 8.061, 24.531], [8.416, 8.066, 21.69], [5.788, 9.792, 19.017], [2.047, 2.576, 18.032], [10.372, 4.727, 15.869], [2.59, 2.931, 21.841], [6.147, 1.977, 13.164], [10.284, 0.953, 17.296], [3.162, 0.551, 15.504], [7.514, 10.434, 12.046], [1.84, 6.475, 17.93], [9.74, 8.411, 17.436], [7.756, 2.627, 15.948], [4.411, 7.259, 13.112], [6.317, 8.644, 12.37], [4.993, 7.942, 19.093], [10.013, 10.154, 19.391], [1.345, 9.695, 20.04], [1.244, 2.956, 19.964], [8.514, 6.546, 16.04], [1.343, 4.187, 14.628], [0.738, 7.508, 15.18], [3.372, 8.048, 17.823], [1.975, 1.1, 20.412], [2.11, 9.976, 18.101], [5.06, 9.992, 13.187], [5.963, 5.191, 15.342], [4.272, 6.193, 15.017]]}, "structure_after_r2SCAN": {"cell_angstrom": [10.5, 10.5, 30.0], "elements": "O O Si O Si Si Si O O O O Si O O O O O O O Si O Si O Si O Si Si O O Si O Si O O O O O Si O O Si O Si Si O O Si O O O O Si Si O O O Si O Si O O O O O O O O Si O Si Si O O O O O Hf O O Hf Hf Hf O O Hf O O O O O Hf O O Hf Hf Hf Hf O O O O O Hf O Hf O O O Hf O O O O O O O Hf Hf Hf Hf Hf O Hf Hf O O O O O O Hf O O Hf O O O Hf O O Hf O O O Sr Sr O O O O O O Zr O O Zr Zr O Zr O Zr O O O O Zr", "tags": "1010111001001001011010101001001001000011101110100000010011100111011000101121211111112112222112121211112112212112222211111121211111112111122111111111111111111111111111", "positions_angstrom": [[1.645, 2.428, 11.039], [4.858, 1.587, 7.936], [5.007, 6.893, 9.812], [4.294, 5.002, 7.015], [0.265, 2.865, 11.694], [3.015, 1.868, 11.696], [0.449, 7.341, 11.775], [9.667, 4.363, 6.419], [8.791, 8.791, 8.562], [0.541, 3.864, 12.905], [9.619, 6.216, 8.082], [8.195, 3.984, 7.04], [4.278, 5.924, 10.904], [8.882, 0.385, 5.468], [7.023, 5.058, 6.684], [10.02, 3.624, 10.493], [2.601, 3.229, 6.203], [4.01, 2.822, 12.455], [7.982, 5.125, 11.01], [2.325, 1.642, 6.304], [9.98, 6.293, 12.557], [7.65, 1.052, 6.313], [2.37, 0.869, 12.877], [9.894, 7.629, 8.819], [3.684, 1.262, 10.308], [5.708, 5.776, 7.271], [1.197, 8.036, 6.543], [8.13, 4.75, 13.602], [0.794, 8.129, 8.14], [0.125, 5.529, 6.988], [5.738, 8.116, 10.59], [8.999, 10.402, 8.568], [2.305, 1.253, 7.907], [0.638, 8.703, 12.636], [0.942, 1.291, 5.561], [7.701, 0.554, 7.865], [5.988, 5.991, 8.859], [3.509, 1.893, 8.814], [7.719, 2.443, 10.922], [6.001, 1.099, 15.268], [3.397, 6.398, 12.179], [0.524, 9.231, 5.69], [8.391, 5.854, 12.44], [1.948, 1.017, 14.414], [0.936, 10.311, 14.789], [8.339, 3.732, 8.636], [0.307, 8.906, 14.209], [3.242, 3.494, 8.823], [4.696, 9.592, 7.38], [5.389, 7.23, 6.61], [7.774, 2.646, 6.261], [4.857, 0.524, 6.678], [4.173, 8.086, 7.287], [7.508, 7.186, 12.61], [3.883, 7.493, 8.781], [3.593, 0.827, 5.695], [8.447, 3.783, 10.231], [1.327, 2.391, 15.036], [7.188, 1.458, 16.297], [1.544, 5.079, 7.648], [6.196, 0.616, 5.78], [9.799, 1.637, 12.241], [3.005, 5.441, 13.455], [10.165, 7.559, 10.392], [0.556, 6.672, 5.922], [9.252, 0.419, 10.048], [1.971, 6.844, 11.552], [10.387, 0.167, 6.048], [2.803, 8.039, 6.427], [2.924, 4.26, 7.418], [8.565, 1.046, 11.346], [10.269, 0.291, 7.658], [5.001, 3.099, 20.944], [8.39, 1.391, 21.698], [6.07, 4.869, 22.585], [4.664, 10.075, 17.182], [1.795, 6.616, 23.562], [4.97, 6.606, 21.187], [2.882, 5.045, 15.843], [1.274, 6.614, 19.896], [6.338, 6.551, 18.274], [4.794, 9.911, 14.968], [7.475, 10.001, 19.97], [8.436, 4.892, 21.599], [9.48, 1.367, 23.34], [9.894, 6.436, 18.728], [4.543, 1.294, 19.199], [6.068, 1.369, 22.592], [8.266, 3.117, 23.686], [3.124, 8.367, 23.523], [6.958, 6.622, 21.967], [7.229, 8.484, 17.86], [2.696, 4.885, 19.656], [1.795, 10.113, 23.566], [4.029, 8.327, 21.665], [6.958, 3.118, 21.967], [3.41, 1.362, 17.441], [8.264, 6.611, 23.682], [7.405, 6.566, 19.94], [10.032, 3.192, 18.898], [9.224, 9.044, 14.338], [0.252, 8.282, 20.32], [9.482, 4.867, 23.327], [6.695, 1.422, 17.867], [7.895, 4.886, 15.586], [3.12, 1.365, 23.513], [0.043, 3.109, 22.624], [2.721, 8.328, 19.783], [6.958, 10.119, 21.97], [6.361, 8.659, 14.843], [2.526, 6.589, 21.678], [8.264, 10.113, 23.693], [0.042, 6.615, 22.626], [0.042, 10.113, 22.635], [6.068, 8.369, 22.594], [0.755, 4.862, 24.4], [4.042, 4.89, 21.702], [3.885, 1.362, 21.599], [5.794, 2.989, 18.931], [10.499, 6.828, 16.732], [3.462, 4.751, 17.75], [5.182, 4.926, 18.94], [9.48, 8.367, 23.336], [9.006, 8.737, 19.32], [3.122, 4.869, 23.512], [4.478, 6.547, 17.177], [7.425, 3.314, 19.968], [2.642, 10.039, 21.734], [8.303, 0.292, 16.284], [3.611, 8.303, 15.58], [8.09, 8.78, 15.9], [5.026, 10.089, 20.945], [0.755, 1.367, 24.409], [8.917, 4.767, 19.559], [0.312, 4.95, 20.56], [7.624, 5.016, 17.771], [4.561, 3.096, 17.232], [1.794, 3.114, 23.56], [0.754, 8.362, 24.407], [8.456, 8.352, 21.573], [5.837, 10.059, 18.894], [2.127, 2.901, 17.962], [10.361, 4.934, 15.801], [2.641, 3.22, 21.73], [6.108, 2.14, 12.973], [10.281, 1.384, 17.15], [3.247, 0.839, 15.416], [7.522, 10.552, 12.058], [1.859, 6.769, 17.851], [9.782, 8.644, 17.303], [7.893, 2.862, 15.93], [4.434, 7.378, 13.043], [6.309, 8.764, 12.361], [5.029, 8.212, 18.982], [10.06, 10.451, 19.22], [1.38, 10.001, 19.907], [1.295, 3.268, 19.875], [8.538, 6.78, 15.962], [1.343, 4.38, 14.577], [0.846, 7.653, 15.104], [3.41, 8.325, 17.713], [2.011, 1.401, 20.282], [2.17, 10.261, 17.988], [4.999, 10.182, 13.057], [6.001, 5.459, 15.303], [4.274, 6.398, 14.959]]}, "run_times": ["melt and quench of 2 cells with the learned potential PET-MAD, 64 runs (166 atoms): 2,000 to 5,212 s each on 4 vCPUs (AMD EPYC, Intel Xeon).", "r²SCAN relaxation, 128 runs (166 atoms): 101 to 847 s each on 16 vCPUs (AMD EPYC, Intel Xeon).", "HSE06 single point, 4 runs (166 atoms): 490 to 643 s each on 16 vCPUs (AMD EPYC)."]}